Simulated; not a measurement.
{"formula": "Ba8Pt3Au", "space_group": "R-3m", "property": "one free layer's structure and bands, and the energy to peel it off the crystal", "method": {"name": "r²SCAN+rVV10", "program": "dft", "known_error": "Layers with moments or a Hubbard U are all but untested against measurement, and in our tests of r²SCAN+rVV10 on others its exfoliation energies lay within the wide scatter of measurements for three crystals and 35% under the one measurement for a fourth, and of gapless layers only graphene has been compared, whose work function it put 0.3 eV too low."}, "notes": ["The layer's values leave out spin–orbit coupling.", "r²SCAN can give a metal moments that the real one lacks, so the layer's may be false, and so may the bands that it has with them.", "The layer was relaxed with about 14 Å of vacuum between its images, keeping its symmetry, and wasn't tested for distortions or unstable vibrations. Its cell is converged to about 0.3% by its stress, with any steps made between relaxations in fixed cells.", "The space group and the ground state are the bulk crystal's, as are the sizes of the errors in the later notes, though their warnings about the method hold for the layer too."], "caution": "Some of these results are doubtful; see the notes after them.", "values": {"exfoliation_energy_meV_per_Å2": 31.3, "exfoliation_energy_meV_per_atom": 191, "layer_band_gap_eV": 0.0, "layer_states_at_fermi_level_per_eV_per_atom": 0.91, "layer_work_function_eV": 2.67, "layer_magnetic_order": "ferromagnetic", "layer_net_moment_μB_per_formula_unit": 1.04, "layer_thickness_between_outermost_nuclei_Å": 3.32, "layer_strain_when_freed_percent": 0.3, "layer_spacing_in_the_crystal_Å": 7.45, "shortest_contact_between_layers_Å": 4.8}, "structure": {"free_layer": {"layer_group_in_its_standard_setting": "p-3m1", "cell": {"a": 9.213, "b": 9.213, "gamma": 120.0}, "columns": ["element", "x", "y", "height_Å"], "atoms": [["Ba", 0.1721, 0.3441, -1.658], ["Ba", 0.1721, 0.8279, -1.658], ["Ba", 0.6559, 0.8279, -1.658], ["Ba", 0.6667, 0.3333, -1.644], ["Ba", 0.3333, 0.6667, 1.644], ["Ba", 0.3441, 0.1721, 1.658], ["Ba", 0.8279, 0.1721, 1.658], ["Ba", 0.8279, 0.6559, 1.658], ["Pt", 0.0, 0.5, 0.0], ["Pt", 0.5, 0.0, 0.0], ["Pt", 0.5, 0.5, 0.0], ["Au", 0.0, 0.0, 0.0]], "relaxed_in": "r²SCAN+rVV10"}, "bulk_crystal": {"cell": {"a": 9.189, "c": 22.343}, "sites": [["Ba", "6c", 0, 0, 0.2423], ["Ba", "18h", 0.1609, 0.8391, 0.0909], ["Pt", "9d", 0.5, 0, 0.5], ["Au", "3b", 0, 0, 0.5]], "relaxed_in": "r²SCAN+rVV10", "starting_structure": "a calculated one from the Alexandria database"}}, "ground_state": {"method": "r²SCAN+rVV10", "program": "dft", "energy_above_hull_meV_per_atom": 7, "magnetic_order": "none"}, "notes_on_the_results": {"notes": ["Those differ slightly, which adds to the error of any difference between the runs, and can by itself fail a check.", "Unlike the crystal, the free layer has moments, from a start with parallel spins, which alone was tried.", "The shortest contact between the crystal's layers is Ba–Ba, which may be partly a chemical bond, unlike those in the van der Waals crystals of our tests."]}, "run_times": {"this_property": ["r²SCAN+rVV10 single point, 8 runs (12 atoms, 324 k-points): 16 to 75 s each on 16 vCPUs (AMD EPYC), summing to 4.9 min.", "r²SCAN+rVV10 single point (12 atoms, 36 k-points, cell with vacuum): 94 s on 4 vCPUs (AMD EPYC).", "r²SCAN+rVV10 single point, 3 runs (12 atoms, 36 k-points, spin-polarised, cell with vacuum): 55 to 86 s each on 16 vCPUs (AMD EPYC), summing to 3.5 min.", "r²SCAN+rVV10 relaxation in a fixed cell, 3 runs (12 atoms, 36 k-points, spin-polarised, cell with vacuum, 4 steps): 2.0 to 2.5 min each on 16 vCPUs (AMD EPYC), summing to 6.9 min.", "r²SCAN+rVV10 single point with band energies (12 atoms, 36 k-points, bands at 46 k-points, spin-polarised, cell with vacuum): 2.0 min on 16 vCPUs (AMD EPYC).", "Together these used 4.7 vCPU-hours."]}}